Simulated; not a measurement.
{"formula": "BaMg2Bi2", "space_group": "P-3m1", "property": "lattice thermal conductivity", "of": {"temperature_K": 300}, "method": {"name": "the phonons' Boltzmann equation with three-phonon, four-phonon and isotope scattering, and wave-like tunnelling between branches, on forces from r²SCAN+rVV10", "program": "The DFT code, phono3py 4.13 and FourPhonon 1.3, with our own scripts for the force constants", "known_error": "In our test of r²SCAN near 300 K on 44 crystals that are bonded in three dimensions, it lay typically 13% above single crystals' measured values and 50% above polycrystals', and one in ten was off by a factor of 2."}, "notes": ["The conductivity is a mean over directions, for the perfect lattice as it is at 0 K, whether or not that survives to this temperature.", "The force constants were fitted to the forces in 114 randomly displaced supercells, with Born charges found by perturbation theory with r²SCAN.", "The strongest bonds set the cubic forces' share, which says little of a loosely held atom.", "The carriers' medians are weighted by the heat that each mode carries, and that of the free path needn't be the product of the other two. These medians follow whichever modes still carry the heat, so more scattering can raise them.", "Branches are counted from the lowest at each wavevector.", "The phonons' mesh has 2,601 wavevectors, and a listed mode's share of the heat is that of all its equivalent wavevectors together. The modes nearest Γ also stand for the longer waves that the mesh misses, so their shares, and those of the lowest frequencies, depend on the mesh. The four-phonon rates are sampled at random, so the lifetime and share of a mode that is scattered mostly that way can be far off.", "Tunnelling between branches is in the conductivity, and is left out of the shares of the heat and of the medians.", "The grains' walls are taken to scatter every phonon. The values by axis within one grain have the bulk crystal's tunnelling.", "Wavevectors q are in the reciprocal axes of the conventional cell.", "The vibrations are calculated without spin–orbit coupling, which can shift them with such heavy atoms.", "The remaining notes are on the crystal's structure and ground state.", "The ground state's two gaps alone don't show whether spin–orbit coupling has inverted the bands.", "Without spin–orbit coupling, the gap in r²SCAN+rVV10 of a compound of Pb, Bi or Po can be far wider than the real one, as it is in PbTe and Bi₂Te₃.", "With spin–orbit coupling a gap in r²SCAN+rVV10 is usually too narrow, unless the bands are inverted, so it needn't be nearer the real one than the gap without."], "caution": "Some of these results are doubtful; see the notes after them.", "values": {"conductivity_W_per_m_K": 7.2, "conductivity_by_axis_W_per_m_K": {"a": 7.4, "b": 7.4, "c": 6.8}, "isotopically_pure_conductivity_W_per_m_K": 7.3, "conductivity_in_100_nm_grains_W_per_m_K": 4.6, "conductivity_by_axis_within_one_100_nm_grain_W_per_m_K": {"a": 4.7, "b": 4.7, "c": 4.4}, "frequency_below_which_heat_is_carried_in_100_nm_grains_cm-1": {"50%": 54, "90%": 77}, "percent_of_heat_by_the_lowest_three_branches_in_100_nm_grains": 61, "lattice_thermal_diffusivity_mm2_per_s": 6.1, "isochoric_heat_capacity_MJ_per_m3_K": 1.18, "heat_carriers": {"median_free_path_nm": 46, "median_speed_km_per_s": 1.5, "median_lifetime_ps": 33, "percent_of_heat_capacity_that_carries_half_the_heat": 6.4}, "frequency_below_which_heat_is_carried_cm-1": {"50%": 50, "90%": 74}, "percent_of_heat_by_frequency_cm-1": {"0 to 20": 10, "20 to 30": 8, "30 to 40": 13, "40 to 50": 18, "50 to 60": 21, "60 to 70": 14, "70 to 80": 10, "80 to 90": 3, "over 90": 3}, "percent_of_heat_by_branch": {"1": 22, "2": 23, "3": 22, "4": 11, "5": 13, "6": 4, "7 to 15": 5}, "modes_that_carry_the_most_heat": [{"branch": 3, "at": "q = (1/17, 0, 0)", "equivalent_wavevectors": 6, "frequency_cm-1": 16, "speed_km_per_s": 3.5, "lifetime_ps": 100, "percent_of_heat": 1.8}, {"branch": 2, "at": "q = (1/17, 0, 1/9)", "equivalent_wavevectors": 6, "frequency_cm-1": 12, "speed_km_per_s": 1.9, "lifetime_ps": 260, "percent_of_heat": 1.2}, {"branch": 1, "at": "q = (0, 1/17, 1/9)", "equivalent_wavevectors": 6, "frequency_cm-1": 13, "speed_km_per_s": 2.0, "lifetime_ps": 220, "percent_of_heat": 1.1}, {"branch": 3, "at": "q = (0, 0, 1/9)", "equivalent_wavevectors": 2, "frequency_cm-1": 15, "speed_km_per_s": 3.3, "lifetime_ps": 180, "percent_of_heat": 1.0}, {"branch": 3, "at": "q = (2/17, 1/17, 0)", "equivalent_wavevectors": 12, "frequency_cm-1": 40, "speed_km_per_s": 3.0, "lifetime_ps": 50, "percent_of_heat": 0.8}, {"branch": 3, "at": "q = (1/17, 1/17, 1/9)", "equivalent_wavevectors": 12, "frequency_cm-1": 32, "speed_km_per_s": 3.3, "lifetime_ps": 37, "percent_of_heat": 0.8}, {"branch": 3, "at": "q = (1/17, 1/17, 0)", "equivalent_wavevectors": 6, "frequency_cm-1": 27, "speed_km_per_s": 3.2, "lifetime_ps": 66, "percent_of_heat": 0.7}, {"branch": 1, "at": "q = (1/17, 0, 1/9)", "equivalent_wavevectors": 6, "frequency_cm-1": 11, "speed_km_per_s": 1.7, "lifetime_ps": 200, "percent_of_heat": 0.7}], "heat_capacity_weighted_anharmonic_linewidth_percent_of_frequency": 0.7, "cubic_forces_at_classical_thermal_displacements_percent_of_harmonic": 21, "four_phonon_percent_of_heat_carrying_phonons_scattering": 20, "tunnelling_percent_of_conductivity": 1}, "structure": {"cell": {"a": 4.864, "c": 8.247}, "sites": [["Ba", "1a", 0, 0, 0], ["Mg", "2d", "1/3", "2/3", 0.3778], ["Bi", "2d", "1/3", "2/3", 0.7357]], "relaxed_in": "r²SCAN+rVV10", "starting_structure": "a measured one from the Crystallography Open Database"}, "ground_state": {"method": "r²SCAN+rVV10", "program": "dft", "energy_above_hull_meV_per_atom": 0, "magnetic_order": "none"}, "notes_on_the_results": {"notes": ["The conductivity would be 36% higher without four-phonon scattering, and 1% lower in the relaxation-time approximation.", "Our own correction for the longest sound waves, which phono3py's mesh samples poorly, gives 4% of the conductivity.", "By the fitted force constants, the lowest optical mode at Γ is 54 cm⁻¹, moving the atoms mostly perpendicular to c, with 93% of its kinetic energy on Bi; and the lowest mode of the waves that double the cell, at A, is 34 cm⁻¹, moving the atoms mostly perpendicular to c, with 67% of its kinetic energy on Bi and 29% on Ba. Under 40 cm⁻¹ the fit can be off by tens of cm⁻¹, and can hide a weak instability.", "A separate calculation of its harmonic spectrum, by frozen waves, found no imaginary mode at its own wavevectors."]}, "run_times": {"this_property": ["Drawing of randomly displaced supercells: 1 s on 4 vCPUs (Intel Xeon).", "r²SCAN+rVV10 single point, 54 runs: from 9 s (30 atoms, 2×2×2 k-mesh) to 23 s (30 atoms, 12 k-points) on 16 vCPUs (AMD EPYC), summing to 11 min.", "r²SCAN+rVV10 single point, 64 runs: from 11 s (20 atoms, 2×2×2 k-mesh) to 30 s (25 atoms, 2×2×2 k-mesh) on 4 vCPUs (AMD EPYC), summing to 21 min.", "r²SCAN DFPT permittivity and Born charges with their ground state (5 atoms, 196 k-points, 847-point k-mesh for the density and further k-points of its own for the field's response): 58 s on 16 vCPUs (AMD EPYC).", "phono3py and FourPhonon, phonon Boltzmann transport with three-phonon scattering and randomly sampled four-phonon processes, after a fit of force constants to given forces (5 atoms, 2,601 three-phonon q-points): 2.8 min on 16 vCPUs (AMD EPYC).", "Together these used 5.3 vCPU-hours."]}}